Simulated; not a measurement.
{"formula": "Ac2HfN2Se2", "space_group": "I4/mmm", "property": "refractive index and optical absorption", "method": {"name": "r²SCAN by independent particles, moved to HSE06's gap, without excitons, local fields, phonons or spin–orbit coupling", "program": "dft", "known_error": "In our tests on 54 crystals with direct gaps over 1.2 eV, it missed the refractive index measured below the gap by 3% on average, while Abbe numbers were about a quarter too high, and absorption near the edge was often only half the measured."}, "notes": ["The onsets share the error of HSE06's gap. In our tests on 150 semiconductors to which it gave 1 to 4 eV, HSE06 missed the measured gap by 0.3 eV on average, and was up to about 1 eV too narrow in ionic ones.", "The remaining notes are on the crystal's structure and ground state.", "The gap in r²SCAN is typically 20 to 30% too narrow, by our tests.", "With spin–orbit coupling a gap in r²SCAN is usually too narrow, so it needn't be nearer the real one than the gap without."], "caution": "Some of these results are doubtful; see the notes after them.", "values": {"refractive_index_at_long_wavelengths": 2.69, "electronic_permittivity": 7.22, "refractive_index_at_589_nm": 3.0, "refractive_index_at_589_nm_by_polarisation": {"across c": 3.06, "along c": 2.88}, "birefringence_at_long_wavelengths": 0.018, "birefringence_at_589_nm": 0.184, "abbe_number": null, "onset_of_direct_absorption_at_1_per_μm_eV": 2.11, "onset_above_band_gap_eV": 0.11, "onset_of_direct_absorption_at_10_per_μm_eV": 3.3, "direct_absorption_at_589_nm_per_μm": 0.97, "efficiency_of_an_ideal_solar_cell_0.5_μm_thick_by_direct_absorption_percent": 19.2}, "structure": {"cell": {"a": 4.355, "c": 15.842}, "sites": [["Ac", "4e", 0, 0, 0.3854], ["Hf", "2a", 0, 0, 0], ["N", "4c", 0, 0.5, 0], ["Se", "4e", 0, 0, 0.1749]], "relaxed_in": "r²SCAN", "starting_structure": "a calculated one from the Alexandria database"}, "ground_state": {"method": "r²SCAN", "program": "dft", "energy_above_hull_meV_per_atom": 3, "magnetic_order": "none"}, "notes_on_the_results": {"notes": ["Every transition is moved up by 0.56 eV, which makes the least direct gap 2.07 eV, as in HSE06. The band gap in HSE06 is 2.00 eV, and without phonons nothing is absorbed between the two.", "The transition across r²SCAN's least direct gap, at Γ, is allowed: its Kane energy 2|p|²/m is 1.41 eV, as a mean over polarisations (2.1 across c and 0.00 along c). That is summed over the 2 transitions within about 0.03 eV of the lowest.", "Some polarisation reaches 1 per μm at 2.09 eV, and at 2.33 eV all of them do, a spread of 0.24 eV. By axis, it is first reached at 2.09 eV across c and 2.33 eV along c.", "Up to 9 eV, the mean ε₂, smoothed by 0.1 eV, has peaks of 7.7 at 4.5 eV, 11 at 6.4 eV and 11 at 7.0 eV.", "Light of 589 nm lies above the direct gap, so the index there is the real part of a complex one, which we haven't tested and which can change fast with the wavelength. The mean index rises by 0.1330 from 656 to 486 nm, for an Abbe number of 15.1, which doesn't count, since the crystal absorbs at or near those wavelengths.", "Sunlight (AM1.5G) offers 14.6 mA/cm² above the band gap of 2.00 eV, of which a film 500 nm thick on a mirror, with no reflection at its front, absorbs 12.3 by direct transitions. With only the radiative loss of a perfect absorber with that gap, a film's efficiency would be 19.2%.", "Spin–orbit coupling, which is left out, narrows the least direct gap by 0.20 eV, and may move the onsets by as much. The absorption at 589 nm could then be much stronger."]}, "run_times": {"this_property": ["HSE06 single point with band energies (7 atoms, 147 k-points, bands at 4 k-points): 23 s on 16 vCPUs (Intel Xeon).", "r²SCAN single point with independent-particle optics, 2 runs (7 atoms, 147 k-points): 23 s (1 k-point for the optics, 42 empty bands) and 3.5 min (58 empty bands, k·p interpolation between the k-points) on 4 vCPUs (Intel Xeon).", "Together these used 22 vCPU-minutes."]}}